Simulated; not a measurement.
{"formula": "YMoO3", "space_group": "Pnma", "property": "shifts of the vibrations at Γ with pressure", "method": {"name": "harmonic modes at Γ, from force constants by displacements in r²SCAN+U, in cells with 2% less and more volume, with the shape and atoms relaxed, in the same magnetic order", "program": "The DFT code, with our own scripts for the modes and their slopes", "known_error": "We haven't tested a magnet's slopes against measurement, but in 14 insulators without moments, half of 62 measured slopes, all under 10 cm⁻¹ per GPa, were met within 0.4."}, "notes": ["A Grüneisen parameter is −d ln ν/d ln V, and a slope is that times the frequency over the bulk modulus, both at zero pressure and 0 K.", "In our tests, two codes' Grüneisen parameters differed by up to 0.15 for lines above 170 cm⁻¹, and mostly by up to 0.4 for those from 90 to 150, and none under 90 was compared. For a line near 90 cm⁻¹ that pressure softens fast, they were −5.9 and −4.4.", "Polar modes are taken at their transverse frequencies.", "The remaining notes are on the crystal's structure and ground state.", "The gap in r²SCAN+U may be too narrow, but a U on Mo or W can also open a gap in a crystal that is really a metal.", "r²SCAN+U can choose the wrong magnetic order, or give one to a crystal that really has none."], "caution": "The crystal's structure or ground state is in some doubt; see the notes after the results.", "values": {"highest_mode_slope_cm-1_per_GPa": 3.9, "highest_mode_gruneisen_parameter": 1.05, "least_gruneisen_parameter_of_modes_from_50_cm-1": -0.1, "modes": [{"frequency_cm-1": 65, "symmetry": "Au", "allowed_in": "neither Raman nor infrared", "gruneisen_parameter": 1.1, "slope_cm-1_per_GPa": 0.4, "kinetic_energy_and_motion": "Y 39%, O 37%, Mo 24%"}, {"frequency_cm-1": 80, "symmetry": "B1g", "allowed_in": "Raman", "gruneisen_parameter": 6.2, "slope_cm-1_per_GPa": 2.7, "kinetic_energy_and_motion": "O 63%, Y 37%"}, {"frequency_cm-1": 104, "symmetry": "B3g", "allowed_in": "Raman", "gruneisen_parameter": 6.1, "slope_cm-1_per_GPa": 3.5, "kinetic_energy_and_motion": "Y 68%, O 32%"}, {"frequency_cm-1": 106, "symmetry": "B2u", "allowed_in": "infrared", "gruneisen_parameter": 4.6, "slope_cm-1_per_GPa": 2.7, "kinetic_energy_and_motion": "O 50%, Mo 31%, Y 19%; stretches Y–O"}, {"frequency_cm-1": 125, "symmetry": "B3u", "allowed_in": "infrared", "gruneisen_parameter": 1.2, "slope_cm-1_per_GPa": 0.9, "kinetic_energy_and_motion": "Y 64%, Mo 26%"}, {"frequency_cm-1": 132, "symmetry": "Ag", "allowed_in": "Raman", "gruneisen_parameter": 2.0, "slope_cm-1_per_GPa": 1.5, "kinetic_energy_and_motion": "Y 91%"}, {"frequency_cm-1": 132, "symmetry": "B2g", "allowed_in": "Raman", "gruneisen_parameter": 1.2, "slope_cm-1_per_GPa": 0.8, "kinetic_energy_and_motion": "Y 93%"}, {"frequency_cm-1": 148, "symmetry": "B1u", "allowed_in": "infrared", "gruneisen_parameter": 1.6, "slope_cm-1_per_GPa": 1.3, "kinetic_energy_and_motion": "Y 63%, Mo 26%"}, {"frequency_cm-1": 153, "symmetry": "Au", "allowed_in": "neither Raman nor infrared", "gruneisen_parameter": 1.3, "slope_cm-1_per_GPa": 1.1, "kinetic_energy_and_motion": "Y 54%, Mo 34%"}, {"frequency_cm-1": 156, "symmetry": "Ag", "allowed_in": "Raman", "gruneisen_parameter": 2.5, "slope_cm-1_per_GPa": 2.2, "kinetic_energy_and_motion": "Y 62%, O 38%"}, {"frequency_cm-1": 159, "symmetry": "B2u", "allowed_in": "infrared", "gruneisen_parameter": 0.7, "slope_cm-1_per_GPa": 0.7, "kinetic_energy_and_motion": "Mo 61%, Y 28%"}, {"frequency_cm-1": 165, "symmetry": "Au", "allowed_in": "neither Raman nor infrared", "gruneisen_parameter": -0.1, "slope_cm-1_per_GPa": -0.1, "kinetic_energy_and_motion": "Mo 86%"}, {"frequency_cm-1": 170, "symmetry": "B1u", "allowed_in": "infrared", "gruneisen_parameter": 1.34, "slope_cm-1_per_GPa": 1.3, "kinetic_energy_and_motion": "Y 50%, Mo 30%, O 20%"}, {"frequency_cm-1": 193, "symmetry": "B3u", "allowed_in": "infrared", "gruneisen_parameter": 1.43, "slope_cm-1_per_GPa": 1.5, "kinetic_energy_and_motion": "Y 43%, Mo 40%, O 16%"}, {"frequency_cm-1": 210, "symmetry": "B2g", "allowed_in": "Raman", "gruneisen_parameter": 1.67, "slope_cm-1_per_GPa": 1.9, "kinetic_energy_and_motion": "Y 91%"}, {"frequency_cm-1": 210, "symmetry": "Au", "allowed_in": "neither Raman nor infrared", "gruneisen_parameter": 0.55, "slope_cm-1_per_GPa": 0.6, "kinetic_energy_and_motion": "O 68%, Mo 29%; stretches Y–O"}, {"frequency_cm-1": 214, "symmetry": "B3u", "allowed_in": "infrared", "gruneisen_parameter": 1.4, "slope_cm-1_per_GPa": 1.7, "kinetic_energy_and_motion": "Mo 75%, O 20%"}, {"frequency_cm-1": 228, "symmetry": "B1g", "allowed_in": "Raman", "gruneisen_parameter": 1.55, "slope_cm-1_per_GPa": 1.9, "kinetic_energy_and_motion": "O 53%, Y 47%; stretches Y–O"}, {"frequency_cm-1": 244, "symmetry": "B1u", "allowed_in": "infrared", "gruneisen_parameter": 0.77, "slope_cm-1_per_GPa": 1.0, "kinetic_energy_and_motion": "Mo 93%"}, {"frequency_cm-1": 255, "symmetry": "B2u", "allowed_in": "infrared", "gruneisen_parameter": 0.84, "slope_cm-1_per_GPa": 1.2, "kinetic_energy_and_motion": "Mo 58%, O 39%"}, {"frequency_cm-1": 261, "symmetry": "B3g", "allowed_in": "Raman", "gruneisen_parameter": 0.42, "slope_cm-1_per_GPa": 0.6, "kinetic_energy_and_motion": "O 69%, Y 31%"}, {"frequency_cm-1": 262, "symmetry": "Ag", "allowed_in": "Raman", "gruneisen_parameter": 1.17, "slope_cm-1_per_GPa": 1.7, "kinetic_energy_and_motion": "O 63%, Y 37%; stretches Y–O"}, {"frequency_cm-1": 268, "symmetry": "B3u", "allowed_in": "infrared", "gruneisen_parameter": 0.88, "slope_cm-1_per_GPa": 1.3, "kinetic_energy_and_motion": "O 59%, Mo 21%, Y 20%; stretches Y–O"}, {"frequency_cm-1": 268, "symmetry": "B1u", "allowed_in": "infrared", "gruneisen_parameter": 0.52, "slope_cm-1_per_GPa": 0.8, "kinetic_energy_and_motion": "O 64%, Mo 30%"}, {"frequency_cm-1": 274, "symmetry": "B2u", "allowed_in": "infrared", "gruneisen_parameter": 0.44, "slope_cm-1_per_GPa": 0.7, "kinetic_energy_and_motion": "Mo 78%"}, {"frequency_cm-1": 278, "symmetry": "Au", "allowed_in": "neither Raman nor infrared", "gruneisen_parameter": 1.07, "slope_cm-1_per_GPa": 1.6, "kinetic_energy_and_motion": "Mo 94%"}, {"frequency_cm-1": 302, "symmetry": "B2g", "allowed_in": "Raman", "gruneisen_parameter": 1.11, "slope_cm-1_per_GPa": 1.9, "kinetic_energy_and_motion": "O 90%; stretches Y–O"}, {"frequency_cm-1": 306, "symmetry": "B3u", "allowed_in": "infrared", "gruneisen_parameter": 0.76, "slope_cm-1_per_GPa": 1.3, "kinetic_energy_and_motion": "Mo 39%, O 35%, Y 26%"}, {"frequency_cm-1": 312, "symmetry": "B1u", "allowed_in": "infrared", "gruneisen_parameter": 1.04, "slope_cm-1_per_GPa": 1.8, "kinetic_energy_and_motion": "Mo 36%, Y 36%, O 28%"}, {"frequency_cm-1": 317, "symmetry": "Ag", "allowed_in": "Raman", "gruneisen_parameter": 1.19, "slope_cm-1_per_GPa": 2.1, "kinetic_energy_and_motion": "O 95%; stretches Y–O"}, {"frequency_cm-1": 349, "symmetry": "B3u", "allowed_in": "infrared", "gruneisen_parameter": 1.23, "slope_cm-1_per_GPa": 2.4, "kinetic_energy_and_motion": "O 68%, Mo 30%"}, {"frequency_cm-1": 355, "symmetry": "B2g", "allowed_in": "Raman", "gruneisen_parameter": 0.86, "slope_cm-1_per_GPa": 1.7, "kinetic_energy_and_motion": "O 97%"}, {"frequency_cm-1": 382, "symmetry": "B1u", "allowed_in": "infrared", "gruneisen_parameter": 0.9, "slope_cm-1_per_GPa": 1.9, "kinetic_energy_and_motion": "O 73%, Mo 26%"}, {"frequency_cm-1": 401, "symmetry": "Au", "allowed_in": "neither Raman nor infrared", "gruneisen_parameter": 1.09, "slope_cm-1_per_GPa": 2.4, "kinetic_energy_and_motion": "O 89%; stretches Y–O"}, {"frequency_cm-1": 402, "symmetry": "B1g", "allowed_in": "Raman", "gruneisen_parameter": 1.36, "slope_cm-1_per_GPa": 3.0, "kinetic_energy_and_motion": "O 87%; stretches Y–O"}, {"frequency_cm-1": 408, "symmetry": "B2u", "allowed_in": "infrared", "gruneisen_parameter": 1.23, "slope_cm-1_per_GPa": 2.8, "kinetic_energy_and_motion": "O 90%; stretches Y–O"}, {"frequency_cm-1": 418, "symmetry": "B3g", "allowed_in": "Raman", "gruneisen_parameter": 1.15, "slope_cm-1_per_GPa": 2.7, "kinetic_energy_and_motion": "O 99%; stretches Y–O"}, {"frequency_cm-1": 435, "symmetry": "Ag", "allowed_in": "Raman", "gruneisen_parameter": 1.46, "slope_cm-1_per_GPa": 3.5, "kinetic_energy_and_motion": "O 97%; stretches Y–O"}, {"frequency_cm-1": 445, "symmetry": "Ag", "allowed_in": "Raman", "gruneisen_parameter": 1.22, "slope_cm-1_per_GPa": 3.0, "kinetic_energy_and_motion": "O 99%; stretches Y–O"}, {"frequency_cm-1": 447, "symmetry": "B2g", "allowed_in": "Raman", "gruneisen_parameter": 1.28, "slope_cm-1_per_GPa": 3.2, "kinetic_energy_and_motion": "O 97%; stretches Y–O"}, {"frequency_cm-1": 448, "symmetry": "B1u", "allowed_in": "infrared", "gruneisen_parameter": 1.11, "slope_cm-1_per_GPa": 2.8, "kinetic_energy_and_motion": "O 88%; stretches Y–O"}, {"frequency_cm-1": 460, "symmetry": "B3u", "allowed_in": "infrared", "gruneisen_parameter": 1.54, "slope_cm-1_per_GPa": 3.9, "kinetic_energy_and_motion": "O 93%; stretches Y–O"}, {"frequency_cm-1": 487, "symmetry": "Au", "allowed_in": "neither Raman nor infrared", "gruneisen_parameter": 2.7, "slope_cm-1_per_GPa": 7.3, "kinetic_energy_and_motion": "O 87%; stretches Mo–O"}, {"frequency_cm-1": 493, "symmetry": "B2u", "allowed_in": "infrared", "gruneisen_parameter": 2.61, "slope_cm-1_per_GPa": 7.1, "kinetic_energy_and_motion": "O 90%; stretches Mo–O"}, {"frequency_cm-1": 505, "symmetry": "B3u", "allowed_in": "infrared", "gruneisen_parameter": 1.19, "slope_cm-1_per_GPa": 3.3, "kinetic_energy_and_motion": "O 88%; stretches Mo–O"}, {"frequency_cm-1": 509, "symmetry": "B1u", "allowed_in": "infrared", "gruneisen_parameter": 1.39, "slope_cm-1_per_GPa": 3.9, "kinetic_energy_and_motion": "O 96%; stretches Y–O and Mo–O"}, {"frequency_cm-1": 511, "symmetry": "B2u", "allowed_in": "infrared", "gruneisen_parameter": 1.91, "slope_cm-1_per_GPa": 5.4, "kinetic_energy_and_motion": "O 85%; stretches Mo–O"}, {"frequency_cm-1": 512, "symmetry": "B2g", "allowed_in": "Raman", "gruneisen_parameter": 1.17, "slope_cm-1_per_GPa": 3.3, "kinetic_energy_and_motion": "O 99%; stretches Y–O"}, {"frequency_cm-1": 520, "symmetry": "Au", "allowed_in": "neither Raman nor infrared", "gruneisen_parameter": 1.71, "slope_cm-1_per_GPa": 4.9, "kinetic_energy_and_motion": "O 89%; stretches Mo–O"}, {"frequency_cm-1": 527, "symmetry": "B3u", "allowed_in": "infrared", "gruneisen_parameter": 1.54, "slope_cm-1_per_GPa": 4.5, "kinetic_energy_and_motion": "O 89%; stretches Mo–O"}, {"frequency_cm-1": 541, "symmetry": "B1u", "allowed_in": "infrared", "gruneisen_parameter": 1.48, "slope_cm-1_per_GPa": 4.4, "kinetic_energy_and_motion": "O 93%; stretches Mo–O"}, {"frequency_cm-1": 560, "symmetry": "B3g", "allowed_in": "Raman", "gruneisen_parameter": 2.08, "slope_cm-1_per_GPa": 6.5, "kinetic_energy_and_motion": "O 100%; stretches Mo–O"}, {"frequency_cm-1": 583, "symmetry": "B1g", "allowed_in": "Raman", "gruneisen_parameter": 1.48, "slope_cm-1_per_GPa": 4.8, "kinetic_energy_and_motion": "O 100%; stretches Mo–O"}, {"frequency_cm-1": 591, "symmetry": "Ag", "allowed_in": "Raman", "gruneisen_parameter": 1.44, "slope_cm-1_per_GPa": 4.7, "kinetic_energy_and_motion": "O 100%; stretches Mo–O"}, {"frequency_cm-1": 633, "symmetry": "B1g", "allowed_in": "Raman", "gruneisen_parameter": 1.64, "slope_cm-1_per_GPa": 5.8, "kinetic_energy_and_motion": "O 97%; stretches Mo–O"}, {"frequency_cm-1": 674, "symmetry": "B3g", "allowed_in": "Raman", "gruneisen_parameter": 1.18, "slope_cm-1_per_GPa": 4.4, "kinetic_energy_and_motion": "O 100%; stretches Mo–O"}, {"frequency_cm-1": 676, "symmetry": "B2g", "allowed_in": "Raman", "gruneisen_parameter": 1.05, "slope_cm-1_per_GPa": 3.9, "kinetic_energy_and_motion": "O 100%; stretches Mo–O"}], "bulk_modulus_GPa": 181, "percent_change_of_axes_for_1_percent_of_volume": {"a": 0.13, "b": 0.5, "c": 0.37}}, "structure": {"cell": {"a": 5.802, "b": 7.851, "c": 5.432}, "sites": [["Y", "4c", 0.0679, 0.25, 0.4791], ["Mo", "4a", 0, 0, 0], ["O", "4c", 0.4348, 0.25, 0.6371], ["O", "8d", 0.1915, 0.5669, 0.6839]], "relaxed_in": "r²SCAN+U (U = 2.7 eV on Mo)", "starting_structure": "a calculated one from the Alexandria database"}, "ground_state": {"method": "r²SCAN+U", "program": "dft", "energy_above_hull_meV_per_atom": 0, "magnetic_order": "antiferromagnetic"}, "notes_on_the_results": {"notes": ["A separate calculation of its harmonic spectrum, by frozen waves, found no imaginary mode at its own wavevectors.", "The remaining notes are on the crystal's structure and ground state.", "Learned potentials relaxed some other structures of this formula and put them higher, and DFT didn't calculate them, so one may still be lower."]}, "run_times": {"this_property": ["r²SCAN+U relaxation in a fixed cell, 8 runs (20 atoms, 160 k-points, spin-polarised): from 26 s (2 steps) to 59 s (4 steps) on 16 vCPUs (AMD EPYC), summing to 4.8 min.", "r²SCAN+U finite-difference Γ-point phonons with their ground state, 3 runs (20 atoms, 36 k-points, spin-polarised): 4.7 to 8.2 min each on 16 vCPUs (Intel Xeon), summing to 18 min.", "Together these used 6.0 vCPU-hours."]}}